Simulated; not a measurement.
{"formula": "La2NiPd3Al2", "space_group": "P3m1", "property": "electric field gradients and quadrupole couplings", "method": {"name": "r²SCAN", "program": "our DFT code", "known_error": "In our tests on 74 crystals, 83 quadrupole couplings of various elements lay typically 10% from the measured ones, and within 25% four times in five, though small ones can be far off."}, "notes": ["The gradients are for atoms at rest. Vzz is the tensor's principal value of largest size. A coupling is the size of eQVzz/h, for the isotope's tabulated quadrupole moment Q (Stone, IAEA, INDC(NDS)-0833, 2021). A site's number counts its element's sites in the structure's order.", "The gradient at Ni is less sure than the known error says. In our repeats of gradients over 0.3 × 10²¹ V/m² that passed our other checks, our DFT code's and VASP's sizes differed by over a quarter at 17 of 48 sites of Ni and 12 of 44 of Ir, against 4% of all others."], "caution": "Some of these results are doubtful; see the notes after them.", "values": {"sites": {"La1": {"Vzz_1e21_V_per_m2": -9.18, "asymmetry": 0.0, "isotope": "139La", "quadrupole_coupling_size_MHz": 45.7, "highest_NQR_line_MHz": 9.8}, "La2": {"Vzz_1e21_V_per_m2": -11.5, "asymmetry": 0.0, "isotope": "139La", "quadrupole_coupling_size_MHz": 57.4, "highest_NQR_line_MHz": 12.3}, "Ni": {"Vzz_1e21_V_per_m2": 4.36, "asymmetry": 0.0, "isotope": "61Ni", "quadrupole_coupling_size_MHz": 17.1, "highest_NQR_line_MHz": 8.53}, "Pd1": {"Vzz_1e21_V_per_m2": 7.72, "asymmetry": 0.0, "isotope": "105Pd", "quadrupole_coupling_size_MHz": 123, "highest_NQR_line_MHz": 37.0}, "Pd2": {"Vzz_1e21_V_per_m2": 12.2, "asymmetry": 0.0, "isotope": "105Pd", "quadrupole_coupling_size_MHz": 195, "highest_NQR_line_MHz": 58.4}, "Pd3": {"Vzz_1e21_V_per_m2": 7.66, "asymmetry": 0.0, "isotope": "105Pd", "quadrupole_coupling_size_MHz": 122, "highest_NQR_line_MHz": 36.7}, "Al1": {"Vzz_1e21_V_per_m2": 3.44, "asymmetry": 0.0, "Vzz_axis": "along c", "isotope": "27Al", "quadrupole_coupling_size_MHz": 12.2, "highest_NQR_line_MHz": 3.65}, "Al2": {"Vzz_1e21_V_per_m2": 3.28, "asymmetry": 0.0, "Vzz_axis": "along c", "isotope": "27Al", "quadrupole_coupling_size_MHz": 11.6, "highest_NQR_line_MHz": 3.49}}}, "structure": {"cell": {"a": 4.356, "c": 9.878}, "sites": [["La", "1a", 0, 0, 0], ["La", "1b", "1/3", "2/3", 0.4868], ["Ni", "1a", 0, 0, 0.2935], ["Pd", "1a", 0, 0, 0.6805], ["Pd", "1b", "1/3", "2/3", 0.1857], ["Pd", "1b", "1/3", "2/3", 0.8087], ["Al", "1c", "2/3", "1/3", 0.2507], ["Al", "1c", "2/3", "1/3", 0.7437]], "relaxed_in": "r²SCAN", "starting_structure": "a calculated one from the Open Quantum Materials Database"}, "ground_state": {"method": "r²SCAN", "program": "our DFT code", "energy_above_hull_meV_per_atom": 46, "magnetic_order": "none"}, "notes_on_the_results": {"notes": ["By Löwdin's projections, Al1's p orbital along the axis of Vzz holds 0.69 electrons, and the two across it 0.86 each on average; Al2's p orbital along the axis of Vzz holds 0.65 electrons, and the two across it 0.80 each on average. These counts move charge from anions to cations, so they compare only between sites with like neighbours, and to about 0.03 electron. In our tests an imbalance of under 0.2 electron followed the gradient poorly.", "The gradient at Pd1, Pd2 and Pd3 is what is left of large parts that cancel. In our repeats of gradients over 0.3 × 10²¹ V/m² that passed our other checks, our DFT code's and VASP's sizes differed by over a quarter at 3 of 36 sites of Pd and 12 of 55 of Pt.", "At La1, La2, Ni, Pd1, Pd2 and Pd3, a coarser mesh of k-points may change the gradient by up to a quarter, or by 0.04 × 10²¹ V/m² where it is small."]}, "run_times": {"this_property": ["Our DFT code, r²SCAN single point with electric field gradients (8 atoms, 3,087 k-points): 35 s on 16 vCPUs (AMD EPYC).", "Our DFT code, r²SCAN single point with electric field gradients (8 atoms, 1,125 k-points): 52 s on 4 vCPUs (AMD EPYC).", "Our DFT code, r²SCAN single point (8 atoms, 576 k-points): 40 s on 4 vCPUs (AMD EPYC).", "Together these used 15 vCPU-minutes."]}}